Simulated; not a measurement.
{"formula": "Ba2La2Ge4O13", "space_group": "C2/c", "property": "spin–orbit splittings at the band edges", "method": {"name": "r²SCAN with spin–orbit coupling", "program": "dft", "known_error": "In our tests on 11 semiconductors with no atom heavier than tellurium, r²SCAN's split-off energies were typically 5% under the measured ones (in Carrier and Wei, arXiv:cond-mat/0403409), while its gaps are usually too narrow, and its spin splittings have had only one test against measurement (Sakano et al., arXiv:1205.3005)."}, "notes": ["The bands, and so the gap, were made self-consistent with spin–orbit coupling, with no atom moved.", "The crystal has an inversion, which with time reversal keeps every level twofold, so no band's spins are split.", "The remaining notes are on the crystal's structure and ground state.", "The gap in r²SCAN is typically 20 to 30% too narrow, by our tests."], "structure": {"cell": {"a": 13.435, "b": 5.482, "c": 18.108, "beta": 105.72}, "sites": [["Ba", "8f", 0.1564, 0.007, 0.3327], ["La", "8f", 0.1189, 0.0124, 0.0882], ["Ge", "8f", 0.0664, 0.4542, 0.6867], ["Ge", "8f", 0.1188, 0.4657, 0.4584], ["O", "4e", 0, 0.6786, 0.25], ["O", "8f", 0.0142, 0.343, 0.9036], ["O", "8f", 0.0706, 0.1681, 0.4621], ["O", "8f", 0.0753, 0.2341, 0.1938], ["O", "8f", 0.166, 0.4097, 0.049], ["O", "8f", 0.1753, 0.2736, 0.7], ["O", "8f", 0.2009, 0.4573, 0.3984]], "relaxed_in": "r²SCAN", "starting_structure": "a guess, made by putting other elements into another crystal's structure, and relaxing or resizing it with learned potentials"}, "values": {"r²SCAN_gap_without_the_coupling_eV": 4.52, "r²SCAN_gap_with_the_coupling_eV": 4.52, "valence_top_at": "Γ", "conduction_bottom_at": "Γ", "valence_spin_splitting_meV": 0, "valence_spin_splitting_coefficient_α_eV_Å": 0, "conduction_spin_splitting_meV": 0, "conduction_spin_splitting_coefficient_α_eV_Å": 0}, "ground_state": {"method": "r²SCAN", "program": "dft", "energy_above_hull_meV_per_atom": 0, "magnetic_order": "none"}, "notes_on_the_results": {"notes": ["Without the coupling, neither edge is a threefold level that lies clear of the other bands, so no split-off energy is given."]}, "run_times": {"this_property": ["r²SCAN+SOC single point with band energies (42 atoms, 15 k-points, with a search for the band edges over many further k-points): 61 s on 16 vCPUs (AMD EPYC)."]}}